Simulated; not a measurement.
{"formula": "Co3NiN", "space_group": "Pm-3m", "property": "magnetic moments under pressure", "method": {"name": "r²SCAN, from cells of slightly less and more volume with the shape and atoms relaxed, at 0 K", "program": "dft", "known_error": "In our tests of r²SCAN on three strongly magnetic metals, the net moment's fall with pressure was within 12% of the measured one in two of them, but three times too small in YFe₂, and in 29 crystals whose d ln m/d ln V was 1 or more, another meta-GGA found no magnetic order in half, and typically differed by a factor of two in the rest."}, "notes": ["The remaining notes are on the crystal's structure and ground state.", "r²SCAN can give a metal moments that are too large, or that the real one lacks, and can choose the wrong order."], "values": {"log_moment_slope_with_log_volume": 0.64, "hydrostatic_bulk_modulus_GPa": 215}, "structure": {"cell": {"a": 3.702}, "sites": [["Co", "3c", 0, 0.5, 0.5], ["Ni", "1a", 0, 0, 0], ["N", "1b", 0.5, 0.5, 0.5]], "relaxed_in": "r²SCAN", "starting_structure": "a calculated one from the Alexandria database"}, "ground_state": {"method": "r²SCAN", "program": "dft", "energy_above_hull_meV_per_atom": 97, "magnetic_order": "ferromagnetic"}, "notes_on_the_results": {"notes": ["With 2% less and more volume (steps of 0.02 in ln V), and the shape and atoms relaxed, in the same magnetic order, the pressure changes by +4.47 and −4.13 GPa, which is a bulk modulus of 215 GPa.", "The integral of the spin density's size, which is 1.30 μB per atom, changes by −1.45% when squeezed and by +1.13% when stretched, so d ln m/d ln V is 0.64. The net moment changes by −0.071 and +0.054 μB per formula unit."]}, "run_times": {"this_property": ["r²SCAN relaxation in a fixed cell, 3 runs (5 atoms, 13×13×13 k-mesh, spin-polarised, 1 step): 7 to 15 s each on 16 vCPUs (Intel Xeon), summing to 32 s."]}}